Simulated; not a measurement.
{"formula": "Sc2CrVO6", "space_group": "R3", "property": "refractive index and optical absorption", "method": {"name": "r²SCAN+U by independent particles, moved to HSE06's gap, without excitons, local fields, phonons or spin–orbit coupling", "program": "dft", "known_error": "We have no test on magnets, and in our tests on 54 other crystals with direct gaps over 1.2 eV, it missed the refractive index measured below the gap by 3% on average."}, "notes": ["In a magnet one shift for all transitions is crude, and those within an ion's own shell, which colour many such crystals, are missing.", "The onsets share the error of HSE06's gap. In our tests on 44 magnetic insulators of 3d metals, HSE06 missed the measured gap, mostly an edge of absorption, by 0.7 eV on average, and was usually too wide.", "The remaining notes are on the crystal's structure and ground state.", "In our tests on oxides, the gap in r²SCAN with a U missed measured ones by 0.5 eV on average, and was about as often too wide as too narrow.", "r²SCAN+U can choose the wrong magnetic order, or give one to a crystal that really has none."], "caution": "Some of these results are doubtful; see the notes after them.", "structure": {"cell": {"a": 5.179, "c": 13.836}, "sites": [["Sc", "3a", 0, 0, 0], ["Sc", "3a", 0, 0, 0.4997], ["Cr", "3a", 0, 0, 0.7069], ["V", "3a", 0, 0, 0.2096], ["O", "9b", 0.0454, 0.6911, 0.7779], ["O", "9b", 0.0473, 0.3572, 0.2791]], "relaxed_in": "r²SCAN+U (U = 1 eV on Cr and 1 eV on V)", "starting_structure": "a calculated one from the Alexandria database"}, "values": {"refractive_index_at_long_wavelengths": 2.13, "electronic_permittivity": 4.52, "refractive_index_at_589_nm": 2.18, "refractive_index_at_589_nm_by_polarisation": {"across c": 2.2, "along c": 2.16}, "birefringence_at_long_wavelengths": 0.037, "birefringence_at_589_nm": 0.038, "abbe_number": 26, "onset_of_direct_absorption_at_1_per_μm_eV": 3.23, "onset_above_band_gap_eV": 0.04, "onset_of_direct_absorption_at_10_per_μm_eV": 4.22, "direct_absorption_at_589_nm_per_μm": 0, "efficiency_of_an_ideal_solar_cell_0.5_μm_thick_by_direct_absorption_percent": 0.8}, "ground_state": {"method": "r²SCAN+U", "program": "dft", "energy_above_hull_meV_per_atom": 36, "magnetic_order": "antiferromagnetic"}, "notes_on_the_results": {"notes": ["Every transition is moved up by 1.54 eV, which makes the least direct gap 3.19 eV, as in HSE06. That is also its band gap.", "The transition across r²SCAN+U's least direct gap is forbidden or nearly so: its Kane energy 2|p|²/m is under 0.01 eV. No transition at that point up to 3.0 eV higher has a mean Kane energy of 1 eV.", "Some polarisation reaches 1 per μm at 3.21 eV, but from 3.33 to 3.81 eV none does, and only at 3.83 eV do they all. By axis, it is first reached at 3.21 eV across c and 3.81 eV along c.", "Up to 10 eV, the mean ε₂, smoothed, has peaks of 2.2 at 4.3 eV, 2.0 at 5.6 eV and 6.0 at 8.8 eV.", "Sunlight (AM1.5G) offers 1.1 mA/cm² above the band gap of 3.18 eV, of which a film 500 nm thick on a mirror, with no reflection at its front, absorbs 0.3. With only the radiative loss of a perfect absorber with that gap, a film's efficiency would be 0.8%.", "A weaker band lies below the main absorption, and the onset at 1 per μm may be either's."]}, "run_times": {"this_property": ["HSE06 single point with band energies (20 atoms, 32 k-points, bands at 4 k-points, spin-polarised): 1.9 min on 16 vCPUs (AMD EPYC).", "r²SCAN+U single point with independent-particle optics, 2 runs (20 atoms, 196 k-points, spin-polarised): 34 s (1 k-point for the optics, 67 empty bands) and 15 min (91 empty bands) on 16 vCPUs (AMD EPYC).", "Together these used 4.6 vCPU-hours."]}}